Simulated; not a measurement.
{"formula": "Sc4Ni2RhAu", "space_group": "R-3m", "property": "Bader charges", "method": {"name": "r²SCAN, with Bader's analysis of the density", "program": "our DFT code", "known_error": "In our tests on over 100 crystals, our DFT code's and VASP's mean charges of an element differed by 0.01 e in the median, and by about 0.3 e at most, in perchlorates, where our DFT code's match a calculation with all the electrons."}, "notes": ["A Bader charge is not an oxidation state: in a salt it's usually smaller, and in an alloy it also counts how the atoms share the space.", "Our own script averages the atoms' charges, and gives any maximum of the density on a bond between two like atoms of a non-metal or metalloid to those atoms.", "Electrons between the atoms, as in an electride, count as an atom's unless the density has a maximum there.", "The values leave out spin–orbit coupling."], "structure": {"cell": {"a": 4.564, "c": 22.507}, "sites": [["Sc", "6c", 0, 0, 0.1211], ["Sc", "6c", 0, 0, 0.3723], ["Ni", "6c", 0, 0, 0.2532], ["Rh", "3a", 0, 0, 0], ["Au", "3b", 0, 0, 0.5]], "relaxed_in": "r²SCAN", "starting_structure": "a calculated one from the Alexandria database"}, "values": {"mean_charges_e": {"Sc": 1.56, "Ni": -1.22, "Rh": -1.93, "Au": -1.86}, "mean_basin_volumes_Å3": {"Sc": 10.7, "Ni": 19.9, "Rh": 25.1, "Au": 27.6}}, "ground_state": {"method": "r²SCAN", "program": "our DFT code", "energy_above_hull_meV_per_atom": 33, "magnetic_order": "none"}, "run_times": {"this_property": ["Our DFT code, r²SCAN single point with Bader charges (8 atoms, 864 k-points): 26 s on 4 vCPUs (AMD EPYC)."]}}